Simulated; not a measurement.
{"subject": "A step of wet etching: the Si–N bond of SiF₃–NHSiF₃, attacked in water by H₃PO₄, with 3 further water molecules", "context": "The cluster is a free molecule that stands for one site of silicon nitride, with no lattice to hold it. The etchant is met in hot phosphoric acid. Clusters and etchants are crossed systematically, so this needn't be a workable etch, and one step's rate isn't a film's etch rate.", "cluster_smiles": "F[Si](F)(F)[NH:2][Si:1](F)(F)F", "etchant_smiles": "[OH:3]P(O)(O)=O", "numbered_atoms": "1 is the centre, 2 leaves it, and 3 or an atom like it attacks. Protons on N, O, S and halogens are free to move, so the names are of the starting forms.", "total_charge": 0, "method": {"search": "A learned potential (OrbMol-v2), with a correction for the solvent that we fitted to DFT, searched at random for the complexes, intermediates and saddles, with protons passing directly or by way of the other molecules. It kept only paths on which the named etchant breaks the named bond, though a water may bind the centre too, and which leave the cluster's other bonds whole. So an attack by another of the molecules, on another bond or on a capping group may be faster. Most of that search ran on a quicker network that we taught to copy the potential, which then refined the lowest. All structures are closed shells, so no path by way of radicals, or of the solid's own electrons and holes, was searched.", "structures_and_vibrations": "B3LYP-D4 in PySCF, in a C-PCM continuum of water with SMD's radii (but at least 2 Å for metals), then converged the lowest candidates, followed each saddle downhill to both its ends by relaxations in short steps, and gave the vibrations, by differences of its forces. Its basis is def2-SVP on H to F, and def2-TZVP on heavier atoms without the main groups' f functions, with diffuse functions on N, chalcogens and halogens. Every structure, vibration and energy here is from DFT or beyond. ", "energies": "Final energies are single points by PySCF, in the def2-TZVPD basis with density fitting, in SMD's continuum of water at 25 °C, with SMD18's radii for Br and I and at least 2 Å for each metal. Elements past Kr have def2's scalar-relativistic core potentials, and there is no other relativity, no spin–orbit coupling and no counterpoise correction. The second continuum is C-PCM, with 1.2 times the van der Waals radii (1.32 Å for H, and at least 2.4 Å for metals) and no surface tensions. The values in a vacuum are on the same structures. There most ions with two or more negative charges don't bind their last electrons, which only the basis holds in. CCSD(T) is a composite estimate of its basis limit in a vacuum, with ωB97M-V's solvation energy added: Hartree–Fock in quadruple zeta, MP2's correlation extrapolated from triple and quadruple zeta (both by PySCF), and Psi4's DLPNO-CCSD(T) less its local MP2 in triple zeta, with its normal cut-offs, but for a tight one on pairs and looser ones on triples. The bases are jun-cc-pV(n+d)Z for H, B to F and Al to Cl, cc-pwCVnZ for the d block, and aug-cc-pwCVnZ less its highest diffuse shell for the heavier p block, with core potentials from Cu on. The d block's outer cores and the heavier p block's d shells are correlated, and other cores are frozen. On 14 small reactions of ours, the local approximation was 0.014 eV (0.6% of their mean size) from canonical CCSD(T) on average, and at most 0.04 eV (3%), and bound every complex a little too weakly.", "charges_and_bond_orders": "Charges, Wiberg's bond orders (both in intrinsic atomic orbitals) and frontier levels are ωB97M-V's in SMD. Atoms are numbered by their lines in that point's own structure, and angles are in degrees.", "free_energies": "A free energy adds to each method's energy the zero-point and thermal terms of a rigid rotor and harmonic oscillator, with Grimme's free-rotor entropy for soft modes, at 1 mol/L. Each state is the lowest arrangement that was found for it, with no symmetry number or entropy of conformers, so values are for one bond. Changes of conformer and of hydrogen bonds, the moves of protons away from an intermediate's centre or within the reactants' and products' complexes, and a metal's uptake of water are all taken to be fast.", "barriers_and_rates": "The barrier is the largest rise in free energy along the path, from the separate reactants, their complex, or any intermediate that is reached before that rise's top. B3LYP-D4, with estimated thermal terms, judges which minima off the path are so reached. But where such a minimum seemed deep enough to raise the barrier, and its way in lay within about 30 kJ/mol of that top, ωB97M-V at 25 °C settles it for all methods. Every method's barrier is along the path that is lowest by ωB97M-V, which needn't be its own lowest. Rates are Eyring's, with no tunnelling or recrossing. The continuum is that of pure water at 25 °C at every temperature, which is a rough stand-in for a hot or concentrated bath, and its own entropy is counted in the energy. Bringing molecules together costs a gas's entropy here, so a barrier from the separate reactants probably grows too fast with temperature, by roughly 15 kJ/mol in 100 K, and these rates give no reliable activation energy."}, "known_errors": "These calculations missed their check against measurements, in every method. On 31 measured rates of molecules in water, ωB97M-V's barriers are 13 kJ/mol (17%) off on average, which is over a hundredfold in rate. It orders 49 of 53 clearly different pairs of molecules' rates rightly, but its differences are about as far off as the measured ones are large. Against 19 etch rates of Si, Ge and their compounds, each taken as one site's barrier, it's 27 kJ/mol (30%) off, and orders only 16 of 21 clear pairs rightly, so it doesn't predict selectivities. Its 22 activation energies are 30 kJ/mol (51%) too low on average. No molecule tested an oxidation, fluoride's attack on Si, or any bond of Si or Ge but Si–O, and nothing tested HfO₂, ZrO₂, a low-k film or any III–V compound but AlN. For Si–N bonds, ωB97M-V's barriers are 38 kJ/mol (40%) too low on average against six etch rates of silicon nitride, and they wrongly make it faster than silica in dilute HF. In our own tests, three new searches in place of the one, with an earlier and less thorough way of following them up, moved 102 barriers by 4 kJ/mol (6%) on average, 13 of them by over 10, and by at most 26. Converging and vibrating the structures again in a triple-zeta basis on every atom moved 21 smaller cases' barriers by 1.2 kJ/mol (1.4%) on average, and by at most 4. The forces leave out the grid's response. Adding it, on a finer grid, moved 34 structures' free energies by 0.3 kJ/mol on average (0.4% of a typical barrier), and by at most 3.", "separate_reactants": {"about": "The zero of every level is the cluster alone at 1 mol/L, and the etchant together with its waters at 1 mol/L, each in the continuum.", "cluster": {"centre": "Si6", "centre's_charge": 2.12, "centre's_neighbours": [{"atoms": "Si6–N5", "group": "NH(Si), which leaves", "length_ang": 1.685, "bond_order": 0.79, "charge": -1.25, "hydrogen_bonds_accepted": 0}, {"atoms": "Si6–F7", "group": "F", "length_ang": 1.586, "bond_order": 0.67, "charge": -0.56, "hydrogen_bonds_accepted": 0, "angle_from_the_leaving_atom": 114}, {"atoms": "Si6–F8", "group": "F", "length_ang": 1.584, "bond_order": 0.66, "charge": -0.56, "hydrogen_bonds_accepted": 0, "angle_from_the_leaving_atom": 110}, {"atoms": "Si6–F9", "group": "F", "length_ang": 1.583, "bond_order": 0.67, "charge": -0.56, "hydrogen_bonds_accepted": 0, "angle_from_the_leaving_atom": 111}], "highest_filled_eV": -11.857, "lowest_empty_eV": 0.512, "imaginary_modes_counted_as_real_per_cm": ["30i"]}, "etchant_with_its_waters": {"molecules": "H₃PO₄ + 3 H₂O", "highest_filled_eV": -11.023, "imaginary_modes_counted_as_real_per_cm": ["14i"]}}, "mechanism": "associative: the centre takes a new group, and the bond breaks afterwards", "lowest_path_found": [{"point": "the reactants' complex", "molecules": "Si₂HNF₆ + H₃PO₄ + 3 H₂O", "free_energy_at_25_C_kJ_per_mol": {"ωB97M-V": 21.8, "PBE0-D3(BJ)": 27.4, "r²SCAN-D4": 18.5, "LC-ωPBE-D3(BJ)": 26.2, "ωB97M-V in C-PCM": 32.8}, "energy_without_thermal_terms_by_ωB97M-V_kJ_per_mol": -40.0, "centre": "Si6", "centre's_charge": 2.08, "centre's_neighbours": [{"atoms": "Si6–N5", "group": "NH(Si), which leaves", "length_ang": 1.689, "bond_order": 0.79, "charge": -1.23, "hydrogen_bonds_accepted": 0}, {"atoms": "Si6–F7", "group": "F", "length_ang": 1.587, "bond_order": 0.66, "charge": -0.56, "hydrogen_bonds_accepted": 0, "angle_from_the_leaving_atom": 117}, {"atoms": "Si6–F8", "group": "F", "length_ang": 1.588, "bond_order": 0.66, "charge": -0.56, "hydrogen_bonds_accepted": 0, "angle_from_the_leaving_atom": 118}, {"atoms": "Si6–F9", "group": "F", "length_ang": 1.598, "bond_order": 0.64, "charge": -0.58, "hydrogen_bonds_accepted": 0, "angle_from_the_leaving_atom": 104}]}, {"point": "saddle 1", "what": "Between the two ends of its descents, Si6–O12 forms, H20 moves from O12 to O16 and H24 moves from O16 to O15.", "unstable_mode_per_cm": "490i", "that_mode_mostly_changes": ["O16–H20", "O12–H20"], "free_energy_at_25_C_kJ_per_mol": {"ωB97M-V": 27.8, "PBE0-D3(BJ)": 31.4, "r²SCAN-D4": 20.5, "LC-ωPBE-D3(BJ)": 30.9, "ωB97M-V in C-PCM": 39.1}, "energy_without_thermal_terms_by_ωB97M-V_kJ_per_mol": -29.6, "centre": "Si6", "centre's_charge": 2.07, "centre's_neighbours": [{"atoms": "Si6–N5", "group": "NH(Si), which leaves", "length_ang": 1.691, "bond_order": 0.79, "charge": -1.23, "hydrogen_bonds_accepted": 0}, {"atoms": "Si6–F7", "group": "F", "length_ang": 1.588, "bond_order": 0.66, "charge": -0.56, "hydrogen_bonds_accepted": 0, "angle_from_the_leaving_atom": 119}, {"atoms": "Si6–F8", "group": "F", "length_ang": 1.589, "bond_order": 0.65, "charge": -0.57, "hydrogen_bonds_accepted": 0, "angle_from_the_leaving_atom": 118}, {"atoms": "Si6–F9", "group": "F", "length_ang": 1.603, "bond_order": 0.63, "charge": -0.58, "hydrogen_bonds_accepted": 0, "angle_from_the_leaving_atom": 104}, {"atoms": "Si6–O12", "group": "OH(P)", "length_ang": 2.572, "bond_order": 0.1, "charge": -0.9, "hydrogen_bonds_accepted": 0, "angle_from_the_leaving_atom": 76}], "other_changing_bonds": [{"atoms": "O12–H20", "length_ang": 1.169, "bond_order": 0.46}, {"atoms": "O15–H24", "length_ang": 1.61, "bond_order": 0.15}, {"atoms": "O16–H20", "length_ang": 1.252, "bond_order": 0.38}]}, {"point": "intermediate 1", "what": "an adduct", "molecules": "Si₂H₄PNO₄F₆ + 3 H₂O", "free_energy_at_25_C_kJ_per_mol": {"ωB97M-V": -19.1, "PBE0-D3(BJ)": -17.5, "r²SCAN-D4": -23.1, "LC-ωPBE-D3(BJ)": -20.2, "ωB97M-V in C-PCM": -13.5}, "energy_without_thermal_terms_by_ωB97M-V_kJ_per_mol": -87.3, "centre": "Si6", "centre's_charge": 2.0, "centre's_neighbours": [{"atoms": "Si6–N5", "group": "NH(Si), which leaves", "length_ang": 1.73, "bond_order": 0.72, "charge": -1.22, "hydrogen_bonds_accepted": 0}, {"atoms": "Si6–F7", "group": "F", "length_ang": 1.67, "bond_order": 0.54, "charge": -0.63, "hydrogen_bonds_accepted": 0, "angle_from_the_leaving_atom": 93}, {"atoms": "Si6–F8", "group": "F", "length_ang": 1.63, "bond_order": 0.6, "charge": -0.59, "hydrogen_bonds_accepted": 0, "angle_from_the_leaving_atom": 122}, {"atoms": "Si6–F9", "group": "F", "length_ang": 1.629, "bond_order": 0.6, "charge": -0.59, "hydrogen_bonds_accepted": 0, "angle_from_the_leaving_atom": 125}, {"atoms": "Si6–O14", "group": "O(P)", "length_ang": 1.831, "bond_order": 0.44, "charge": -0.97, "hydrogen_bonds_accepted": 0, "angle_from_the_leaving_atom": 85}]}, {"point": "saddle 2", "what": "Between the two ends of its descents, Si6–O17 forms.", "unstable_mode_per_cm": "71i", "that_mode_mostly_changes": ["Si6–O17"], "free_energy_at_25_C_kJ_per_mol": {"ωB97M-V": 15.2, "PBE0-D3(BJ)": 22.5, "r²SCAN-D4": 14.3, "LC-ωPBE-D3(BJ)": 17.0, "ωB97M-V in C-PCM": 16.9}, "energy_without_thermal_terms_by_ωB97M-V_kJ_per_mol": -49.3, "centre": "Si6", "centre's_charge": 1.98, "centre's_neighbours": [{"atoms": "Si6–N5", "group": "NH(Si), which leaves", "length_ang": 1.74, "bond_order": 0.71, "charge": -1.22, "hydrogen_bonds_accepted": 0}, {"atoms": "Si6–F7", "group": "F", "length_ang": 1.66, "bond_order": 0.56, "charge": -0.62, "hydrogen_bonds_accepted": 0, "angle_from_the_leaving_atom": 92}, {"atoms": "Si6–F8", "group": "F", "length_ang": 1.662, "bond_order": 0.56, "charge": -0.58, "hydrogen_bonds_accepted": 1, "angle_from_the_leaving_atom": 150}, {"atoms": "Si6–F9", "group": "F", "length_ang": 1.642, "bond_order": 0.57, "charge": -0.58, "hydrogen_bonds_accepted": 1, "angle_from_the_leaving_atom": 109}, {"atoms": "Si6–O14", "group": "O(P)", "length_ang": 1.807, "bond_order": 0.46, "charge": -0.96, "hydrogen_bonds_accepted": 0, "angle_from_the_leaving_atom": 86}, {"atoms": "Si6–O17", "group": "OH₂", "length_ang": 2.868, "bond_order": 0.07, "charge": -0.79, "hydrogen_bonds_accepted": 0, "angle_from_the_leaving_atom": 80}], "other_imaginary_modes_counted_as_real_per_cm": ["38i"]}, {"point": "intermediate 2", "what": "an adduct", "molecules": "Si₂H₆PNO₅F₆ + 2 H₂O", "free_energy_at_25_C_kJ_per_mol": {"ωB97M-V": 5.9, "PBE0-D3(BJ)": 14.7, "r²SCAN-D4": 5.3, "LC-ωPBE-D3(BJ)": 5.9, "ωB97M-V in C-PCM": 9.9}, "energy_without_thermal_terms_by_ωB97M-V_kJ_per_mol": -71.2, "centre": "Si6", "centre's_charge": 1.93, "centre's_neighbours": [{"atoms": "Si6–N5", "group": "NH(Si), which leaves", "length_ang": 1.784, "bond_order": 0.62, "charge": -1.23, "hydrogen_bonds_accepted": 0}, {"atoms": "Si6–F7", "group": "F", "length_ang": 1.663, "bond_order": 0.54, "charge": -0.63, "hydrogen_bonds_accepted": 0, "angle_from_the_leaving_atom": 94}, {"atoms": "Si6–F8", "group": "F", "length_ang": 1.718, "bond_order": 0.49, "charge": -0.6, "hydrogen_bonds_accepted": 1, "angle_from_the_leaving_atom": 172}, {"atoms": "Si6–F9", "group": "F", "length_ang": 1.694, "bond_order": 0.51, "charge": -0.6, "hydrogen_bonds_accepted": 1, "angle_from_the_leaving_atom": 97}, {"atoms": "Si6–O14", "group": "O(P)", "length_ang": 1.817, "bond_order": 0.45, "charge": -0.96, "hydrogen_bonds_accepted": 0, "angle_from_the_leaving_atom": 86}, {"atoms": "Si6–O17", "group": "OH₂", "length_ang": 1.959, "bond_order": 0.36, "charge": -0.68, "hydrogen_bonds_accepted": 0, "angle_from_the_leaving_atom": 90}]}, {"point": "saddle 3", "what": "Between the two ends of its descents, H21 moves from O16 to N5.", "unstable_mode_per_cm": "799i", "that_mode_mostly_changes": ["N5–H21", "O16–H21"], "free_energy_at_25_C_kJ_per_mol": {"ωB97M-V": 24.4, "PBE0-D3(BJ)": 27.7, "r²SCAN-D4": 14.8, "LC-ωPBE-D3(BJ)": 20.8, "ωB97M-V in C-PCM": 31.5}, "energy_without_thermal_terms_by_ωB97M-V_kJ_per_mol": -47.0, "centre": "Si6", "centre's_charge": 1.93, "centre's_neighbours": [{"atoms": "Si6–N5", "group": "NH(Si), which leaves", "length_ang": 1.871, "bond_order": 0.52, "charge": -1.11, "hydrogen_bonds_accepted": 1}, {"atoms": "Si6–F7", "group": "F", "length_ang": 1.669, "bond_order": 0.54, "charge": -0.63, "hydrogen_bonds_accepted": 0, "angle_from_the_leaving_atom": 94}, {"atoms": "Si6–F8", "group": "F", "length_ang": 1.715, "bond_order": 0.48, "charge": -0.61, "hydrogen_bonds_accepted": 1, "angle_from_the_leaving_atom": 91}, {"atoms": "Si6–F9", "group": "F", "length_ang": 1.663, "bond_order": 0.54, "charge": -0.63, "hydrogen_bonds_accepted": 0, "angle_from_the_leaving_atom": 92}, {"atoms": "Si6–O14", "group": "O(P)", "length_ang": 1.774, "bond_order": 0.5, "charge": -0.98, "hydrogen_bonds_accepted": 0, "angle_from_the_leaving_atom": 92}, {"atoms": "Si6–O17", "group": "OH₂", "length_ang": 1.921, "bond_order": 0.39, "charge": -0.66, "hydrogen_bonds_accepted": 0, "angle_from_the_leaving_atom": 179}], "other_changing_bonds": [{"atoms": "N5–H21", "length_ang": 1.348, "bond_order": 0.37}, {"atoms": "O16–H21", "length_ang": 1.177, "bond_order": 0.46}]}, {"point": "intermediate 3", "what": "an adduct", "molecules": "Si₂H₆PNO₅F₆ + 2 H₂O", "free_energy_at_25_C_kJ_per_mol": {"ωB97M-V": -15.1, "PBE0-D3(BJ)": -8.7, "r²SCAN-D4": -20.7, "LC-ωPBE-D3(BJ)": -18.5, "ωB97M-V in C-PCM": -8.7}, "energy_without_thermal_terms_by_ωB97M-V_kJ_per_mol": -99.0, "centre": "Si6", "centre's_charge": 1.96, "centre's_neighbours": [{"atoms": "Si6–N5", "group": "NH₂(Si), which leaves", "length_ang": 2.002, "bond_order": 0.39, "charge": -0.98, "hydrogen_bonds_accepted": 0}, {"atoms": "Si6–F7", "group": "F", "length_ang": 1.655, "bond_order": 0.56, "charge": -0.61, "hydrogen_bonds_accepted": 0, "angle_from_the_leaving_atom": 178}, {"atoms": "Si6–F8", "group": "F", "length_ang": 1.666, "bond_order": 0.54, "charge": -0.63, "hydrogen_bonds_accepted": 0, "angle_from_the_leaving_atom": 87}, {"atoms": "Si6–F9", "group": "F", "length_ang": 1.683, "bond_order": 0.52, "charge": -0.6, "hydrogen_bonds_accepted": 1, "angle_from_the_leaving_atom": 87}, {"atoms": "Si6–O14", "group": "O(P)", "length_ang": 1.761, "bond_order": 0.5, "charge": -0.97, "hydrogen_bonds_accepted": 0, "angle_from_the_leaving_atom": 84}, {"atoms": "Si6–O17", "group": "OH₂", "length_ang": 1.84, "bond_order": 0.44, "charge": -0.71, "hydrogen_bonds_accepted": 0, "angle_from_the_leaving_atom": 86}]}, {"point": "saddle 4", "what": "Between the two ends of its descents, Si6–N5 breaks and H23 moves from O17 to O15.", "unstable_mode_per_cm": "39i", "that_mode_mostly_changes": ["N5–Si6"], "free_energy_at_25_C_kJ_per_mol": {"ωB97M-V": 0.6, "PBE0-D3(BJ)": 5.4, "r²SCAN-D4": -5.9, "LC-ωPBE-D3(BJ)": -1.5, "ωB97M-V in C-PCM": 7.7}, "energy_without_thermal_terms_by_ωB97M-V_kJ_per_mol": -67.5, "centre": "Si6", "centre's_charge": 2.01, "centre's_neighbours": [{"atoms": "Si6–N5", "group": "NH₂(Si), which leaves", "length_ang": 3.286, "bond_order": 0, "charge": -1.06, "hydrogen_bonds_accepted": 0}, {"atoms": "Si6–F7", "group": "F", "length_ang": 1.625, "bond_order": 0.6, "charge": -0.6, "hydrogen_bonds_accepted": 0, "angle_from_the_leaving_atom": 173}, {"atoms": "Si6–F8", "group": "F", "length_ang": 1.676, "bond_order": 0.55, "charge": -0.63, "hydrogen_bonds_accepted": 0, "angle_from_the_leaving_atom": 92}, {"atoms": "Si6–F9", "group": "F", "length_ang": 1.647, "bond_order": 0.58, "charge": -0.58, "hydrogen_bonds_accepted": 1, "angle_from_the_leaving_atom": 68}, {"atoms": "Si6–O14", "group": "O(P)", "length_ang": 1.76, "bond_order": 0.51, "charge": -0.97, "hydrogen_bonds_accepted": 0, "angle_from_the_leaving_atom": 79}, {"atoms": "Si6–O17", "group": "OH", "length_ang": 1.686, "bond_order": 0.66, "charge": -0.84, "hydrogen_bonds_accepted": 1, "angle_from_the_leaving_atom": 72}], "other_changing_bonds": [{"atoms": "O15–H23", "length_ang": 1.036, "bond_order": 0.63}, {"atoms": "O17–H23", "length_ang": 1.515, "bond_order": 0.19}]}, {"point": "the products' complex", "molecules": "SiH₃PO₅F₃⁻ + SiH₂NF₃ + H₃O⁺ + H₂O", "free_energy_at_25_C_kJ_per_mol": {"ωB97M-V": -15.2, "PBE0-D3(BJ)": -14.8, "r²SCAN-D4": -24.8, "LC-ωPBE-D3(BJ)": -15.8, "ωB97M-V in C-PCM": -10.7}, "energy_without_thermal_terms_by_ωB97M-V_kJ_per_mol": -91.3, "centre": "Si6", "centre's_charge": 2.02, "centre's_neighbours": [{"atoms": "Si6–N5", "group": "NH₂(Si), which leaves", "length_ang": 4.02, "bond_order": 0, "charge": -1.03, "hydrogen_bonds_accepted": 1}, {"atoms": "Si6–F7", "group": "F", "length_ang": 1.633, "bond_order": 0.58, "charge": -0.58, "hydrogen_bonds_accepted": 0}, {"atoms": "Si6–F8", "group": "F", "length_ang": 1.677, "bond_order": 0.55, "charge": -0.63, "hydrogen_bonds_accepted": 0}, {"atoms": "Si6–F9", "group": "F", "length_ang": 1.627, "bond_order": 0.61, "charge": -0.59, "hydrogen_bonds_accepted": 0}, {"atoms": "Si6–O14", "group": "O(P)", "length_ang": 1.78, "bond_order": 0.5, "charge": -0.98, "hydrogen_bonds_accepted": 0}, {"atoms": "Si6–O16", "group": "OH", "length_ang": 1.675, "bond_order": 0.68, "charge": -0.87, "hydrogen_bonds_accepted": 2}]}], "barrier": {"at_25_C_kJ_per_mol": {"ωB97M-V": 43.5, "PBE0-D3(BJ)": 45.2, "r²SCAN-D4": 37.9, "LC-ωPBE-D3(BJ)": 41.0, "ωB97M-V in C-PCM": 45.1}, "range_over_the_methods_kJ_per_mol": 7.3, "that_range_as_percent_of_ωB97M-V's_barrier": 17, "by_ωB97M-V_it_runs": "from intermediate 1 to saddle 3", "its_parts_by_ωB97M-V_kJ_per_mol": {"energy_in_a_vacuum": 67.3, "the_continuum": -27.0, "zero_point_energy": -1.4, "thermal_enthalpy": -4.2, "minus_T_times_entropy": 8.8}, "the_same_rise_by_the_structures'_B3LYP-D4_kJ_per_mol": 50.0}, "rates": [{"celsius": 25, "barrier_by_ωB97M-V_kJ_per_mol": 43.5, "log10_of_the_rate_per_second_with_1_mol_per_L_of_etchant": {"ωB97M-V": 5.2, "PBE0-D3(BJ)": 4.9, "r²SCAN-D4": 6.1, "LC-ωPBE-D3(BJ)": 5.6, "ωB97M-V in C-PCM": 4.9}}, {"celsius": 80, "barrier_by_ωB97M-V_kJ_per_mol": 44.7, "log10_of_the_rate_per_second_with_1_mol_per_L_of_etchant": {"ωB97M-V": 6.3, "PBE0-D3(BJ)": 6.0, "r²SCAN-D4": 7.1, "LC-ωPBE-D3(BJ)": 6.6, "ωB97M-V in C-PCM": 5.4}}, {"celsius": 160, "barrier_by_ωB97M-V_kJ_per_mol": 55.5, "log10_of_the_rate_per_second_with_1_mol_per_L_of_etchant": {"ωB97M-V": 6.3, "PBE0-D3(BJ)": 5.9, "r²SCAN-D4": 7.2, "LC-ωPBE-D3(BJ)": 6.0, "ωB97M-V in C-PCM": 5.0}}], "another_path": {"mechanism": "associative: the centre takes a new group, and the bond breaks afterwards", "points": ["the reactants' complex", "saddle 1", "intermediate 1", {"point": "saddle 5", "what": "Between the two ends of its descents, H20 moves from O16 to N5.", "unstable_mode_per_cm": "973i", "that_mode_mostly_changes": ["N5–H20", "O16–H20"], "free_energy_at_25_C_kJ_per_mol": {"ωB97M-V": 30.2, "PBE0-D3(BJ)": 24.7, "r²SCAN-D4": 15.9, "LC-ωPBE-D3(BJ)": 25.6, "ωB97M-V in C-PCM": 34.9}, "energy_without_thermal_terms_by_ωB97M-V_kJ_per_mol": -35.8, "centre": "Si6", "centre's_charge": 2.01, "centre's_neighbours": [{"atoms": "Si6–N5", "group": "NH(Si), which leaves", "length_ang": 1.91, "bond_order": 0.49, "charge": -1.11, "hydrogen_bonds_accepted": 1}, {"atoms": "Si6–F7", "group": "F", "length_ang": 1.623, "bond_order": 0.61, "charge": -0.59, "hydrogen_bonds_accepted": 0, "angle_from_the_leaving_atom": 88}, {"atoms": "Si6–F8", "group": "F", "length_ang": 1.623, "bond_order": 0.61, "charge": -0.59, "hydrogen_bonds_accepted": 0, "angle_from_the_leaving_atom": 91}, {"atoms": "Si6–F9", "group": "F", "length_ang": 1.664, "bond_order": 0.57, "charge": -0.62, "hydrogen_bonds_accepted": 0, "angle_from_the_leaving_atom": 176}, {"atoms": "Si6–O14", "group": "O(P)", "length_ang": 1.683, "bond_order": 0.61, "charge": -0.97, "hydrogen_bonds_accepted": 0, "angle_from_the_leaving_atom": 85}], "other_changing_bonds": [{"atoms": "N5–H20", "length_ang": 1.314, "bond_order": 0.41}, {"atoms": "O16–H20", "length_ang": 1.214, "bond_order": 0.42}]}, {"point": "intermediate 4", "what": "an adduct", "molecules": "Si₂H₄PNO₄F₆ + 3 H₂O", "free_energy_at_25_C_kJ_per_mol": {"ωB97M-V": 11.5, "PBE0-D3(BJ)": 9.6, "r²SCAN-D4": 4.6, "LC-ωPBE-D3(BJ)": 8.8, "ωB97M-V in C-PCM": 16.7}, "energy_without_thermal_terms_by_ωB97M-V_kJ_per_mol": -63.4, "centre": "Si6", "centre's_charge": 2.04, "centre's_neighbours": [{"atoms": "Si6–N5", "group": "NH₂(Si), which leaves", "length_ang": 2.019, "bond_order": 0.39, "charge": -1.01, "hydrogen_bonds_accepted": 0}, {"atoms": "Si6–F7", "group": "F", "length_ang": 1.619, "bond_order": 0.61, "charge": -0.58, "hydrogen_bonds_accepted": 0, "angle_from_the_leaving_atom": 86}, {"atoms": "Si6–F8", "group": "F", "length_ang": 1.615, "bond_order": 0.62, "charge": -0.58, "hydrogen_bonds_accepted": 0, "angle_from_the_leaving_atom": 85}, {"atoms": "Si6–F9", "group": "F", "length_ang": 1.645, "bond_order": 0.59, "charge": -0.61, "hydrogen_bonds_accepted": 0, "angle_from_the_leaving_atom": 178}, {"atoms": "Si6–O14", "group": "O(P)", "length_ang": 1.645, "bond_order": 0.66, "charge": -0.99, "hydrogen_bonds_accepted": 0, "angle_from_the_leaving_atom": 85}]}, {"point": "saddle 6", "what": "Between the two ends of its descents, Si6–N5 breaks.", "unstable_mode_per_cm": "132i", "that_mode_mostly_changes": ["N5–Si6"], "free_energy_at_25_C_kJ_per_mol": {"ωB97M-V": 16.8, "PBE0-D3(BJ)": 16.5, "r²SCAN-D4": 11.0, "LC-ωPBE-D3(BJ)": 18.3, "ωB97M-V in C-PCM": 19.6}, "energy_without_thermal_terms_by_ωB97M-V_kJ_per_mol": -51.3, "centre": "Si6", "centre's_charge": 2.09, "centre's_neighbours": [{"atoms": "Si6–N5", "group": "NH₂(Si), which leaves", "length_ang": 2.47, "bond_order": 0.18, "charge": -1.04, "hydrogen_bonds_accepted": 0}, {"atoms": "Si6–F7", "group": "F", "length_ang": 1.592, "bond_order": 0.65, "charge": -0.56, "hydrogen_bonds_accepted": 0, "angle_from_the_leaving_atom": 80}, {"atoms": "Si6–F8", "group": "F", "length_ang": 1.59, "bond_order": 0.66, "charge": -0.56, "hydrogen_bonds_accepted": 0, "angle_from_the_leaving_atom": 78}, {"atoms": "Si6–F9", "group": "F", "length_ang": 1.611, "bond_order": 0.63, "charge": -0.59, "hydrogen_bonds_accepted": 0, "angle_from_the_leaving_atom": 177}, {"atoms": "Si6–O14", "group": "O(P)", "length_ang": 1.615, "bond_order": 0.71, "charge": -0.98, "hydrogen_bonds_accepted": 0, "angle_from_the_leaving_atom": 80}], "other_imaginary_modes_counted_as_real_per_cm": ["15i"]}, "the products' complex"], "barrier_at_25_C_kJ_per_mol": {"ωB97M-V": 49.3, "PBE0-D3(BJ)": 42.2, "r²SCAN-D4": 39.0, "LC-ωPBE-D3(BJ)": 45.8, "ωB97M-V in C-PCM": 48.4}}, "net_reaction": {"about": "That bond's reaction with the neutral reagent, between separate molecules in the continuum with no explicit water, each at 1 mol/L but for water, which is pure. Against eight measured equilibria, ωB97M-V's net reactions are 28 kJ/mol (109%) too favourable for the four in which HF replaces a borate's OH, and 6 (47%) off on average for the rest.", "smiles": "F[Si](F)(F)N[Si](F)(F)F + O=P(O)(O)O >> N[Si](F)(F)F + O=P(O)(O)O[Si](F)(F)F", "free_energy_at_25_C_kJ_per_mol": {"ωB97M-V": -27.8, "PBE0-D3(BJ)": -26.3, "r²SCAN-D4": -29.0, "LC-ωPBE-D3(BJ)": -27.1, "CCSD(T)": -28.9, "ωB97M-V in C-PCM": -31.8}, "energy_without_thermal_terms_by_ωB97M-V_kJ_per_mol": -24.1}, "other_saddles_or_held_points": {"about": "These are the structures' own B3LYP-D4 energies, with no thermal terms, above the reactants' complex. None is on the paths above.", "list": [{"between": ["an adduct", "a side reaction's product"], "is_a_saddle": true, "energy_kJ_per_mol": -34.5, "changing_bonds_ang": ["Si–O 2.35"]}, {"between": ["the products' complex", "an adduct"], "is_a_saddle": true, "energy_kJ_per_mol": -21.6, "changing_bonds_ang": ["N–Si 2.59"]}, {"between": ["an adduct", "an adduct"], "is_a_saddle": true, "energy_kJ_per_mol": -18.4, "changing_bonds_ang": ["O–H 1.20", "O–H 1.21"]}, {"between": ["the reactants' complex", "an adduct"], "is_a_saddle": false, "energy_kJ_per_mol": 9.5, "changing_bonds_ang": ["Si–O 3.37"]}, {"between": ["an adduct", "an adduct"], "is_a_saddle": true, "energy_kJ_per_mol": 11.4, "changing_bonds_ang": ["Si–O 2.79"]}, {"between": ["intermediate 3", "an adduct"], "is_a_saddle": true, "energy_kJ_per_mol": 12.3, "changing_bonds_ang": ["Si–O 2.92", "O–H 1.04", "O–H 1.49"]}]}, "starts_in_the_search": 9027, "series": ["SiF₃ bound to N, in which what changes is the group that leaves", "SiF₃–NHSiF₃ with each etchant"], "structures_ang": {"the separate cluster": ["F -1.192 -1.942 1.298", "Si -0.971 -1.189 -0.080", "F -2.202 -0.207 -0.252", "F -1.034 -2.305 -1.202", "N 0.475 -0.327 -0.174", "Si 0.822 1.293 0.136", "F 0.845 2.208 -1.158", "F -0.275 1.902 1.103", "F 2.249 1.455 0.803", "H 1.283 -0.887 -0.474"], "the reactants' complex": ["F 0.008 -2.077 3.784", "Si -0.011 -1.156 2.480", "F 0.692 -2.061 1.374", "F 0.981 0.029 2.835", "N -1.637 -0.775 2.242", "Si -2.552 0.141 1.157", "F -2.302 1.708 1.133", "F -2.644 -0.371 -0.343", "F -4.053 0.005 1.689", "O -0.173 2.318 -1.299", "P 0.641 1.663 -0.124", "O -0.080 0.292 0.255", "O 2.002 1.244 -0.783", "O 0.721 2.573 1.033", "O -0.520 0.739 -3.404", "O -0.001 -1.354 -1.673", "O 3.261 -0.772 0.247", "H -2.231 -1.209 2.959", "H -0.304 1.753 -2.119", "H -0.034 -0.415 -0.508", "H 2.505 0.477 -0.342", "H -1.410 0.768 -3.794", "H 0.089 0.907 -4.141", "H 0.896 -1.696 -1.808", "H -0.163 -0.735 -2.423", "H 2.602 -1.443 0.494", "H 3.715 -0.554 1.076"], "saddle 1": ["F -0.375 -1.980 3.237", "Si -0.423 -1.011 1.966", "F -0.040 -1.950 0.745", "F 0.805 -0.034 2.221", "N -1.987 -0.380 1.965", "Si -2.947 0.470 0.863", "F -2.763 2.043 0.741", "F -3.108 -0.141 -0.594", "F -4.424 0.347 1.474", "O -0.518 2.822 -1.391", "P 0.196 1.967 -0.255", "O -0.574 0.609 -0.119", "O 1.591 1.632 -0.907", "O 0.239 2.757 0.990", "O 2.002 -1.899 -1.862", "O -0.417 -0.904 -2.002", "O 3.028 -0.295 0.169", "H -2.523 -0.675 2.790", "H -0.595 2.386 -2.258", "H -0.503 -0.105 -1.042", "H 2.144 0.923 -0.456", "H 2.002 -2.838 -1.622", "H 2.418 -1.434 -1.101", "H 0.510 -1.309 -1.990", "H -0.499 -0.417 -2.838", "H 2.777 -0.450 1.094", "H 3.986 -0.138 0.181"], "intermediate 1": ["F -0.408 2.691 -0.378", "Si 0.012 2.228 1.094", "F 1.526 1.744 0.968", "F 0.105 3.596 1.914", "N -1.048 1.212 1.896", "Si -1.472 -0.406 1.456", "F -2.457 -0.596 2.791", "F -0.550 -1.682 1.881", "F -2.682 -0.807 0.443", "O 1.215 -0.131 -1.899", "P -0.108 -0.752 -1.362", "O -1.207 -0.475 -2.398", "O 0.002 -2.294 -1.272", "O -0.391 -0.129 0.005", "O -2.507 1.668 -2.165", "O 3.154 -0.543 -0.217", "O 1.778 -2.906 0.443", "H -1.457 1.572 2.760", "H 2.024 -0.253 -1.296", "H 0.721 -2.625 -0.596", "H 3.118 0.163 0.450", "H -1.758 0.408 -2.303", "H -2.005 2.217 -1.538", "H -3.368 1.519 -1.739", "H 4.070 -0.555 -0.541", "H 2.386 -2.140 0.328", "H 1.307 -2.725 1.274"], "saddle 2": ["F -0.315 2.925 0.049", "Si 0.319 2.141 1.286", "F 1.779 1.722 0.801", "F 0.585 3.269 2.388", "N -0.626 0.945 1.966", "Si -1.299 -0.455 1.182", "F -1.873 -1.053 2.620", "F -1.129 -2.014 0.632", "F -2.759 -0.068 0.536", "O 1.544 0.102 -1.941", "P 0.099 -0.349 -1.658", "O -0.744 0.282 -2.774", "O 0.054 -1.917 -1.744", "O -0.378 0.085 -0.276", "O -3.133 0.711 -2.152", "O 3.185 -0.759 -0.188", "O 1.289 -1.467 1.891", "H -0.830 1.042 2.961", "H 2.251 -0.240 -1.274", "H -0.385 -2.330 -0.968", "H 3.792 -0.071 0.133", "H -1.756 0.476 -2.546", "H -3.363 1.652 -2.226", "H -3.160 0.510 -1.195", "H 3.752 -1.492 -0.479", "H 1.923 -1.225 1.186", "H 1.178 -2.423 1.789"], "intermediate 2": ["F -0.559 2.787 -0.110", "Si 0.283 2.192 1.113", "F 1.754 2.012 0.499", "F 0.449 3.429 2.118", "N -0.365 0.894 1.909", "Si -0.918 -0.648 1.204", "F -1.467 -1.243 2.657", "F -1.224 -2.162 0.451", "F -2.442 -0.107 0.698", "O 1.629 -0.219 -2.127", "P 0.151 -0.503 -1.764", "O -0.686 0.271 -2.796", "O -0.096 -2.046 -1.898", "O -0.163 -0.069 -0.344", "O -2.942 0.844 -1.850", "O 2.914 -0.611 0.102", "O 0.816 -1.454 1.630", "H -0.514 1.003 2.911", "H 2.257 -0.405 -1.350", "H -0.582 -2.405 -1.113", "H 3.172 0.267 0.431", "H -1.650 0.537 -2.456", "H -3.092 1.803 -1.827", "H -2.859 0.569 -0.910", "H 3.716 -1.158 0.138", "H 1.601 -1.152 1.096", "H 0.817 -2.425 1.587"], "saddle 3": ["F -0.082 -2.175 3.018", "Si 0.709 -0.969 2.355", "F -0.156 0.345 2.546", "F 1.999 -0.783 3.269", "N 1.184 -1.178 0.735", "Si -0.097 -1.525 -0.583", "F -0.066 -3.179 -0.363", "F -1.367 -1.404 0.563", "F 1.066 -1.602 -1.769", "O -2.338 0.721 -2.135", "P -1.403 1.264 -0.955", "O -0.943 2.656 -1.150", "O -2.256 1.166 0.375", "O -0.298 0.203 -0.931", "O 1.405 3.069 0.208", "O 2.552 0.783 -0.076", "O -1.424 -1.864 -1.930", "H 1.913 -1.901 0.673", "H -3.188 1.178 -2.268", "H 0.540 3.004 -0.267", "H 1.895 -0.106 0.330", "H 1.177 3.262 1.131", "H 2.095 1.689 0.074", "H -2.313 0.248 0.714", "H 3.397 0.800 0.405", "H -2.029 -2.606 -1.752", "H -1.971 -1.097 -2.217"], "intermediate 3": ["F -0.824 1.908 -1.519", "Si -1.212 2.011 0.006", "F -1.772 3.489 0.176", "F -2.410 1.075 0.417", "N 0.156 1.852 1.080", "Si 1.096 0.085 1.075", "F 1.864 -1.380 1.014", "F 2.187 0.763 2.137", "F 0.065 -0.366 2.327", "O -1.856 -1.173 -1.696", "P -0.518 -1.610 -0.957", "O 0.517 -2.120 -1.892", "O -0.996 -2.711 0.034", "O -0.092 -0.342 -0.154", "O 2.260 -0.217 -2.569", "O -2.192 -1.890 2.142", "O 2.122 0.791 -0.279", "H 0.852 2.584 0.880", "H -1.727 -0.616 -2.484", "H -0.137 2.034 2.051", "H -1.537 -2.404 0.850", "H 1.871 0.363 -3.243", "H 2.167 0.387 -1.248", "H -1.519 -1.220 2.378", "H -3.003 -1.389 1.958", "H 1.624 -0.975 -2.466", "H 3.015 1.072 -0.019"], "saddle 4": ["F -0.464 2.109 -1.558", "Si -1.103 2.526 -0.163", "F -1.935 3.847 -0.512", "F -2.231 1.480 0.247", "N 0.054 2.664 1.018", "Si 1.282 -0.382 1.115", "F 1.695 -1.954 1.120", "F 2.408 0.058 2.276", "F 0.095 -0.160 2.236", "O -1.921 -0.893 -1.628", "P -0.591 -1.564 -1.083", "O 0.282 -1.853 -2.262", "O -0.973 -2.886 -0.340", "O 0.000 -0.570 -0.075", "O 2.055 -0.097 -2.520", "O -1.777 -2.407 2.082", "O 2.128 0.498 -0.048", "H 0.967 3.072 0.828", "H -2.538 -0.572 -0.947", "H -0.189 2.695 2.007", "H -1.336 -2.748 0.604", "H 1.731 0.645 -3.062", "H 2.120 0.226 -1.538", "H -1.312 -1.580 2.309", "H -2.722 -2.191 2.141", "H 1.313 -0.845 -2.510", "H 2.964 0.881 0.262"], "the products' complex": ["F 3.597 0.786 2.474", "Si 2.037 0.506 2.347", "F 1.502 0.406 3.840", "F 1.886 -0.943 1.720", "N 1.373 1.707 1.362", "Si -1.547 -1.033 0.999", "F -0.770 -0.125 2.113", "F -1.608 -2.315 2.078", "F -3.169 -0.914 0.985", "O -0.705 1.660 -2.144", "P -1.680 0.689 -1.575", "O -1.729 -0.690 -2.353", "O -3.120 1.316 -1.755", "O -1.420 0.365 -0.095", "O 1.680 -1.322 -1.399", "O -0.777 -1.962 -0.162", "O 1.681 1.214 -1.326", "H 0.352 1.755 1.328", "H 0.755 1.460 -1.696", "H -1.349 -1.426 -1.812", "H -3.861 0.752 -1.469", "H 1.756 2.647 1.490", "H 1.615 -1.656 -2.308", "H -0.697 -2.905 0.051", "H 0.834 -1.575 -0.966", "H 1.725 0.176 -1.388", "H 1.641 1.425 -0.338"], "saddle 5": ["F 2.244 -0.900 3.375", "Si 0.984 -0.709 2.427", "F -0.290 -0.708 3.371", "F 0.880 -2.022 1.545", "N 1.161 0.692 1.466", "Si -0.396 1.729 1.085", "F 0.531 2.693 0.165", "F -0.528 2.171 2.641", "F -1.768 2.571 0.662", "O -1.686 -1.807 -0.634", "P -2.010 -0.287 -0.538", "O -1.901 0.498 -1.790", "O -3.468 -0.365 0.066", "O -1.062 0.265 0.588", "O 0.566 1.289 -2.687", "O 1.931 0.017 -0.846", "O 0.756 -2.393 -1.379", "H 1.912 1.293 1.829", "H -0.750 -2.047 -0.936", "H 1.577 0.338 0.271", "H -3.938 0.487 0.118", "H 0.612 2.256 -2.627", "H -0.355 1.056 -2.417", "H 0.820 -2.652 -2.313", "H 1.603 -0.903 -1.022", "H 1.111 -3.146 -0.876", "H 1.464 0.581 -1.545"], "intermediate 4": ["F 2.555 1.772 1.469", "Si 2.123 0.313 1.893", "F 2.797 -0.691 0.883", "F 2.697 0.025 3.335", "N 0.396 0.162 1.913", "Si -0.413 -1.587 1.312", "F 0.602 -2.283 2.365", "F -1.803 -0.973 1.856", "F -1.103 -3.015 0.876", "O -1.215 -1.482 -2.256", "P 0.227 -1.705 -1.672", "O 0.653 -3.110 -1.818", "O 1.227 -0.723 -2.352", "O 0.145 -1.174 -0.180", "O -0.723 1.958 0.114", "O -2.614 0.512 -1.251", "O 1.242 1.750 -1.745", "H -0.047 0.896 1.295", "H -1.049 2.819 0.416", "H 2.095 2.001 -1.356", "H 1.211 0.275 -2.087", "H -1.478 1.519 -0.347", "H -1.735 -0.693 -1.908", "H -3.108 1.017 -1.918", "H -3.290 0.145 -0.657", "H 0.566 1.916 -1.040", "H 0.041 0.357 2.861"], "saddle 6": ["F 2.771 -0.615 0.813", "Si 2.195 0.420 1.866", "F 2.824 0.043 3.273", "F 2.798 1.827 1.439", "N 0.504 0.390 1.956", "Si -0.583 -1.735 1.324", "F 0.454 -2.262 2.411", "F -1.804 -0.894 1.895", "F -1.342 -3.116 0.989", "O -1.117 -1.418 -2.337", "P 0.234 -1.761 -1.621", "O 0.588 -3.186 -1.749", "O 1.360 -0.827 -2.141", "O 0.004 -1.284 -0.111", "O -0.783 2.022 -0.017", "O -2.643 0.417 -1.267", "O 1.256 1.672 -1.743", "H 0.020 1.029 1.296", "H -1.122 2.911 0.165", "H 2.079 2.010 -1.359", "H 1.299 0.193 -1.960", "H -1.525 1.523 -0.434", "H -1.688 -0.680 -1.948", "H -3.210 0.869 -1.913", "H -3.254 -0.005 -0.640", "H 0.540 1.880 -1.086", "H 0.143 0.575 2.897"]}, "run_times": ["search by a learned potential (OrbMol-v2) plus a model of solvation (27 atoms): 764 s on 32 vCPUs (AMD EPYC).", "convergence of saddles, with the descents to their ends, by B3LYP-D4 in C-PCM water, in PySCF, 12 runs (27 atoms): 418 to 2,405 s each on 16 vCPUs (AMD EPYC, Intel Xeon).", "relaxation of the lowest candidates by B3LYP-D4 in C-PCM water, in PySCF, 8 runs (27 atoms): 102 to 738 s each on 16 vCPUs (AMD EPYC, Intel Xeon).", "vibrations by B3LYP-D4 in C-PCM water, in PySCF, 12 runs (27 atoms): 658 to 1,239 s each on 32 vCPUs (AMD EPYC, Intel Xeon).", "def2-TZVPD single points in PySCF, in four functionals in SMD water, and in ωB97M-V also in C-PCM and a vacuum, 14 runs (27 atoms): 674 to 1,144 s each on 8 vCPUs (AMD EPYC, Intel Xeon).", "search by a learned potential (OrbMol-v2) plus a model of solvation, 3 runs (7 to 10 atoms): 131 to 235 s each on 4 vCPUs (AMD EPYC).", "relaxation of the lowest candidates by B3LYP-D4 in C-PCM water, in PySCF, 5 runs (7 to 17 atoms): 25 to 437 s each on 4 vCPUs (AMD EPYC).", "vibrations by B3LYP-D4 in C-PCM water, in PySCF, 3 runs (7 to 10 atoms): 51 to 211 s each on 4 vCPUs (AMD EPYC).", "search by a learned potential (OrbMol-v2) plus a model of solvation, 2 runs (11 to 17 atoms): 78 to 428 s each on 16 vCPUs (Intel Xeon).", "vibrations by B3LYP-D4 in C-PCM water, in PySCF, 2 runs (11 to 17 atoms): 85 to 212 s each on 16 vCPUs (AMD EPYC).", "def2-TZVPD single points in PySCF, in four functionals in SMD water, and in ωB97M-V also in C-PCM and a vacuum, 5 runs (7 to 17 atoms): 58 to 200 s each on 4 vCPUs (AMD EPYC)."]}